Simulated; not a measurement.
{"formula": "Mn3Fe", "space_group": "Pmmm", "property": "Bader charges", "method": {"name": "r²SCAN, with Bader's analysis of the density", "program": "our DFT code", "known_error": "In our tests on over 100 crystals, our DFT code's and VASP's mean charges of an element differed by 0.01 e in the median, and by about 0.3 e at most, in perchlorates, where our DFT code's match a calculation with all the electrons."}, "notes": ["A Bader charge is not an oxidation state: in a salt it's usually smaller, and in an alloy it also counts how the atoms share the space.", "Our own script averages the atoms' charges, and gives any maximum of the density on a bond between two like atoms of a non-metal or metalloid to those atoms.", "Electrons between the atoms, as in an electride, count as an atom's unless the density has a maximum there.", "The remaining notes are on the crystal's structure and ground state.", "r²SCAN puts the magnetic metals Cr, Fe and Co too low in energy beside many of their compounds, so one that has been made can seem unstable, most of all where that element is among its competing phases.", "r²SCAN can give a metal moments that are too large, or that the real one lacks, and can choose the wrong order.", "r²SCAN's large moments on Mn made several metals' volumes over 5% too large in our tests."], "caution": "The crystal's structure or ground state is in some doubt; see the notes after the results.", "values": {"mean_charges_e": {"Mn": 0.1, "Fe": -0.29}, "mean_basin_volumes_Å3": {"Mn": 13.1, "Fe": 13.6}}, "structure": {"cell": {"a": 2.854, "b": 3.25, "c": 5.704}, "sites": [["Mn", "1a", 0, 0, 0], ["Mn", "2t", 0.5, 0.5, 0.2575], ["Fe", "1c", 0, 0, 0.5]], "relaxed_in": "r²SCAN", "starting_structure": "a calculated one from the Materials Project"}, "ground_state": {"method": "r²SCAN", "program": "our DFT code", "energy_above_hull_meV_per_atom": 40, "magnetic_order": "ferrimagnetic"}, "notes_on_the_results": {"notes": ["The remaining notes are on the crystal's structure and ground state.", "The crystal's relaxation moved far from the starting structure."]}, "run_times": {"this_property": ["Our DFT code, r²SCAN single point with Bader charges (4 atoms, 3,840 k-points, spin-polarised): 36 s on 16 vCPUs (AMD EPYC)."]}}